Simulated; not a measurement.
{"material": "amorphous Ti₆₀Si₂₀La₁₄Hf₆ oxide", "family": "amorphous high-κ oxides", "design": {"base": "Ti", "second": "Hf", "second_percent": 6, "third": "Si", "third_percent": 20, "fourth": "La", "fourth_percent": 14, "nitrogen": 0}, "nominal_atomic_percent": {"Hf": 2.05, "La": 4.78, "O": 65.87, "Si": 6.83, "Ti": 20.48}, "method": "One cell of this glass, which learned potentials quenched from the melt and DFT then relaxed. One cell's values scatter about the glass's. Springs kept the hot anions from pairing. So fast a quench leaves more disorder than a real glass has, and the composition may really crystallise or unmix. VASP then calculated the cells in r²SCAN+rVV10 at one k-point, without spin. A cell counts as relaxed if no force is over 0.15 eV/Å. A learned potential proposes how the ions follow a strain or a field, and directions in which it slides are pinned. That can leave one cell's modulus a fifth too high. The moduli are Voigt's averages, an upper bound. Neighbours are counted within 1.32 times the cation's usual distance to its three nearest anions, and their means are over the cations. The mean bond length averages each kind of bond's median. The formation energy is from the elements' crystals and molecules, whose runs had their own cutoff and k-meshes, with no correction. The electrons' responses are plain r²SCAN's. The spectrum is of independent electrons on a finer mesh, with the empty bands raised by HSE06's shift. Tauc's line is fitted where α is 30,000 to 200,000 per cm, and no gap is given where it ends well below the cells' lowest transitions. The index is at 633 nm, from ε∞ in a finite field, with that spectrum's dispersion.", "check_against_measurements": {"summary": "Against measurements on dense films and bulk glasses of oxides and oxynitrides, this method's mean error, and its root-mean-square error in a change, were: density 1% low and 5% (45 cases); Young's modulus 18% low and 21% (29 cases); index 1% high and 3% (34 cases); dielectric constant κ 3% low and 37% (76 cases); Tauc gap 13% low and 23% (31 cases, and 1 with no value). Over amorphous materials of all sorts, they were 1% high and 2% for 50 bond lengths, and 1% high and 13% for 53 coordination numbers. No formation energy or thermal conductivity was compared.", "properties": {"density": {"bar": "met", "least_change_taken_as_resolved": "12%"}, "Young's modulus": {"bar": "missed, with an error in a change of 21% (23% among films), against a bar of 11% and 64% for predicting no change", "least_change_taken_as_resolved": "26%"}, "refractive index": {"bar": "missed, with an error in a change of 4.1% among films, against a bar of 3.5% and 19% for predicting no change", "least_change_taken_as_resolved": "7%"}, "dielectric constant κ": {"bar": "missed, with an error in a change of 37% (45% among films), against a bar of 15% and 90% for predicting no change", "least_change_taken_as_resolved": "57%"}, "Tauc gap": {"bar": "missed, with an error in a change of 23%, against a bar of 9% and 39% for predicting no change", "least_change_taken_as_resolved": "26%"}, "mean bond length": {"bar": "missed, with an error in a change of 2.7% among films, against a bar of 2% and 22% for predicting no change", "least_change_taken_as_resolved": "4%"}, "mean coordination number": {"bar": "missed, with an error in a change of 13% (15% among films), against a bar of 10% and 69% for predicting no change", "least_change_taken_as_resolved": "17%"}}}, "atoms_in_the_cell": {"Hf": 2, "La": 4, "O": 64, "Si": 7, "Ti": 20}, "density_g_per_cm3": 4.209, "youngs_modulus_gpa": 88.692, "mean_coordination": 5.424, "mean_bond_length_angstrom": 1.991, "formation_energy_ev_per_atom": -3.302, "static_dielectric_constant": 18.723, "refractive_index": 2.111, "tauc_gap_ev": 4.249, "bulk_modulus_gpa": 80.92, "shear_modulus_gpa": 33.663, "electronic_dielectric_constant": 4.255, "hse06_gap_between_levels_at_gamma_ev": 4.165, "failures": [], "structure_from_the_learned_potential": {"cubic_cell_side_angstrom": 10.684, "positions_angstrom": {"Hf": [[0.953, 9.914, 7.426], [10.413, 5.676, 7.125]], "La": [[5.172, 9.267, 5.826], [4.056, 2.254, 0.574], [2.541, 6.628, 5.56], [10.01, 5.936, 3.013]], "O": [[5.808, 6.841, 2.653], [3.301, 3.439, 2.633], [9.622, 10.033, 5.039], [0.267, 3.643, 3.276], [3.979, 7.631, 7.167], [1.318, 8.96, 5.577], [6.306, 6.853, 8.302], [0.423, 10.256, 1.267], [10.251, 7.452, 0.836], [7.058, 9.22, 4.357], [0.553, 1.058, 6.417], [6.124, 4.085, 4.73], [5.751, 3.262, 9.926], [1.53, 5.865, 2.004], [4.539, 8.2, 9.661], [8.445, 6.363, 6.975], [4.979, 9.414, 1.284], [4.295, 0.209, 9.865], [8.081, 5.932, 4.376], [9.164, 9.812, 10.586], [10.609, 2.112, 9.215], [2.47, 3.871, 0.125], [8.192, 10.268, 2.202], [8.145, 3.897, 9.961], [8.339, 3.795, 2.146], [9.794, 3.833, 7.781], [5.702, 4.128, 1.637], [3.828, 6.143, 1.013], [3.023, 0.146, 1.989], [1.263, 10.252, 9.4], [1.781, 7.205, 10.279], [3.888, 4.427, 6.356], [7.972, 1.523, 7.128], [9.595, 1.453, 3.444], [8.774, 7.461, 9.341], [1.703, 5.174, 7.43], [0.069, 8.51, 3.229], [1.204, 1.942, 1.634], [7.096, 1.245, 4.686], [4.61, 2.012, 5.087], [5.44, 2.273, 7.509], [6.688, 9.765, 10.075], [9.774, 2.898, 5.632], [10.564, 4.036, 0.797], [2.993, 10.537, 7.212], [3.158, 2.468, 8.615], [6.025, 6.951, 5.417], [9.207, 1.584, 0.652], [10.565, 5.559, 9.291], [6.5, 1.6, 1.25], [0.374, 7.849, 7.866], [2.616, 8.272, 1.871], [8.413, 7.711, 2.494], [5.76, 10.592, 7.645], [9.751, 0.0, 8.191], [1.13, 0.217, 3.774], [7.515, 1.306, 9.485], [4.042, 9.146, 3.862], [7.074, 4.028, 7.045], [3.734, 5.464, 3.998], [7.681, 8.905, 7.402], [2.009, 2.983, 5.055], [4.112, 5.599, 8.879], [0.282, 6.042, 5.264]], "Si": [[4.7, 7.058, 8.509], [5.104, 9.531, 10.348], [3.726, 9.349, 2.324], [1.43, 0.445, 2.163], [7.818, 7.426, 8.077], [0.361, 9.543, 4.421], [2.391, 6.901, 1.035]], "Ti": [[7.711, 0.342, 0.539], [9.843, 1.934, 7.327], [6.867, 2.925, 8.572], [9.951, 3.823, 9.747], [7.096, 7.451, 3.724], [0.352, 2.198, 4.694], [4.69, 5.462, 2.422], [7.08, 3.329, 0.861], [9.646, 8.905, 1.626], [10.678, 7.31, 9.661], [9.782, 2.664, 2.089], [4.08, 0.949, 8.107], [7.516, 10.603, 8.163], [6.961, 5.454, 5.754], [3.192, 4.291, 7.998], [10.489, 0.364, 10.045], [1.703, 3.965, 1.669], [6.27, 2.546, 5.736], [3.643, 3.494, 4.628], [8.2, 0.03, 4.032]]}}, "structure_relaxed_by_dft": {"cubic_cell_side_angstrom": 10.683, "positions_angstrom": {"Hf": [[0.933, 9.926, 7.408], [10.487, 5.766, 7.106]], "La": [[5.239, 9.294, 5.825], [4.084, 2.186, 0.678], [2.641, 6.645, 5.504], [10.058, 5.941, 3.015]], "O": [[5.831, 6.921, 2.625], [3.2, 3.261, 2.665], [9.626, 10.032, 5.076], [0.25, 3.596, 3.271], [4.029, 7.65, 7.144], [1.336, 8.976, 5.573], [6.328, 6.86, 8.325], [0.408, 10.207, 1.261], [10.285, 7.44, 0.83], [7.102, 9.178, 4.367], [0.527, 1.073, 6.44], [6.274, 4.049, 4.759], [5.743, 3.252, 10.008], [1.564, 5.816, 1.936], [4.513, 8.2, 9.648], [8.486, 6.401, 6.981], [4.962, 9.432, 1.279], [4.266, 0.212, 9.858], [8.14, 5.94, 4.394], [9.127, 9.797, 10.596], [10.553, 2.111, 9.23], [2.541, 3.806, 0.146], [8.171, 10.244, 2.221], [8.157, 3.893, 9.949], [8.348, 3.822, 2.106], [9.924, 3.876, 7.746], [5.677, 4.092, 1.731], [3.88, 6.158, 0.942], [2.991, 0.115, 2.016], [1.205, 10.207, 9.395], [1.808, 7.211, 10.235], [3.909, 4.468, 6.262], [7.922, 1.604, 7.208], [9.535, 1.446, 3.444], [8.791, 7.513, 9.341], [1.771, 5.264, 7.417], [0.055, 8.504, 3.236], [1.138, 1.897, 1.578], [7.046, 1.15, 4.784], [4.605, 2.034, 5.102], [5.388, 2.379, 7.544], [6.658, 9.77, 10.05], [9.683, 2.858, 5.631], [10.576, 3.997, 0.772], [2.956, 10.549, 7.232], [3.084, 2.483, 8.537], [6.046, 6.917, 5.402], [9.182, 1.532, 0.674], [10.571, 5.609, 9.291], [6.51, 1.603, 1.307], [0.362, 7.859, 7.829], [2.624, 8.229, 1.869], [8.432, 7.674, 2.472], [5.745, 10.681, 7.62], [9.696, 0.02, 8.195], [1.081, 0.234, 3.771], [7.461, 1.311, 9.537], [4.047, 9.102, 3.872], [7.1, 4.066, 7.114], [3.749, 5.394, 3.895], [7.625, 8.932, 7.403], [1.946, 2.98, 5.108], [4.141, 5.581, 8.833], [0.356, 6.073, 5.235]], "Si": [[4.715, 7.058, 8.498], [5.073, 9.53, 10.337], [3.717, 9.323, 2.333], [1.394, 0.423, 2.155], [7.828, 7.451, 8.079], [0.354, 9.534, 4.426], [2.421, 6.875, 0.988]], "Ti": [[7.68, 0.322, 0.571], [9.825, 1.966, 7.341], [6.85, 2.945, 8.6], [9.96, 3.875, 9.71], [7.135, 7.431, 3.736], [0.295, 2.186, 4.695], [4.747, 5.531, 2.376], [7.047, 3.335, 0.861], [9.63, 8.881, 1.609], [0.016, 7.358, 9.656], [9.751, 2.657, 2.065], [4.037, 0.984, 8.106], [7.485, 10.624, 8.202], [7.023, 5.448, 5.779], [3.228, 4.296, 7.914], [10.448, 0.356, 10.049], [1.698, 3.906, 1.64], [6.283, 2.543, 5.784], [3.573, 3.439, 4.591], [8.208, 0.03, 4.055]]}}, "run_times": ["melt and quench on the learned potential PET-MAD-S 1.6 (with VASP's single points, to correct its pressure), 6 runs (97 to 102 atoms): 6,347 to 7,503 s each on 4 vCPUs (AMD EPYC).", "r²SCAN+rVV10 relaxation in VASP, 6 runs (97 to 102 atoms): 569 to 1,776 s each on 16 vCPUs (AMD EPYC).", "r²SCAN response to a field in VASP, 4 runs (97 to 100 atoms): 1,745 to 3,511 s each on 16 vCPUs (AMD EPYC).", "r²SCAN+rVV10 force constants in VASP, 4 runs (97 to 100 atoms): 994 to 1,050 s each on 16 vCPUs (AMD EPYC).", "r²SCAN+rVV10 elastic constants in VASP, 6 runs (97 to 102 atoms): 1,109 to 2,032 s each on 16 vCPUs (AMD EPYC, Intel Xeon).", "HSE06 levels in VASP, 4 runs (97 to 100 atoms): 241 to 366 s each on 16 vCPUs (AMD EPYC, Intel Xeon).", "r²SCAN optical spectrum in VASP, 4 runs (97 to 100 atoms): 533 to 1,263 s each on 16 vCPUs (AMD EPYC, Intel Xeon)."]}